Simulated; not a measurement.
{"formula": "BaDy2NiO5", "space_group": "Immm", "property": "orbital make-up of the electronic states", "method": {"name": "r²SCAN+U (U = 2.4 eV on Ni), with Löwdin's projections of the states", "program": "our DFT code", "known_error": "In our tests on eleven compounds of Cr to Ni, VASP's U, which acts on other orbitals than our DFT code's, gave the d states 1 to 9 points more of the valence edge, in one made the lowest empty state another band's, and moved the d states' centre up by up to 0.4 eV and the anion's p down by up to 0.6 in the five where those were compared, while another choice of orbitals often changes a share by 10 to 60% of itself."}, "notes": ["Our DFT code projects the states on free atoms' orbitals, made orthogonal by Löwdin's method, and our own script averages over energy, so counts and shares are approximate.", "A shell's centre is the mean energy of the middle 80% of its filled states, over all its element's atoms, and its marks are the means around their 10% and 90% points. Its count includes its share of the bonds, so a formally empty shell has one too.", "What a shell has below the lowest energy that is counted, as in the 2s bands of N, O and F, is left out, so its count can be short.", "Energies are from the valence-band top, and states are counted down to −12 eV, or −17 for Ba 5p. A shell may have gaps between its marks, so its centre is a mean and needn't be a level. Weight in a distant band can pull a mark far out, and the centre too.", "The U lowers the filled states of the shell that it acts on and raises the empty ones, so these figures depend on its size.", "The shares of the highest filled and the lowest empty state are means over any states that are degenerate with them. Those within 0.3 eV can differ, since a flatter band nearby can outweigh that state.", "The rest of the states lies in shells that aren't named, such as most elements' outer s, or in no orbital, as between the atoms. Most metals' empty p shells aren't projected on, so their neighbours' counts and shares take in part of that weight.", "The empty d shell of Ba is projected on for the shares, and not for the counts.", "The d shells of Ba and Dy are wide enough to take in part of the neighbours' states, so their weight in the filled states can be too high.", "These states are calculated without spin–orbit coupling, which would split Ba 5p.", "The remaining notes are on the crystal's structure and ground state.", "Dy is calculated as trivalent, with its 4f electrons held in the core, so their moment and levels are left out. Its PAW file is pslibrary's, regenerated with an added f projector that was set by agreement with VASP.", "In our tests on oxides of divalent Mn or Ni, the gap in r²SCAN with a U was mostly too narrow, by up to 1.8 eV.", "r²SCAN+U can choose the wrong magnetic order, or give one to a crystal that really has none."], "values": {"filled_shells": {"Ba 5p": {"electrons_per_atom": 5.9, "centre_eV": -11.87, "lower_mark_eV": -12.1, "upper_mark_eV": -11.0}, "Dy 5d": {"electrons_per_atom": 1.3, "centre_eV": -3.12, "lower_mark_eV": -4.8, "upper_mark_eV": -1.6}, "Ni 3d": {"electrons_per_atom": 8.2, "centre_eV": -2.94, "lower_mark_eV": -5.2, "upper_mark_eV": -0.7}, "O 2p": {"electrons_per_atom": 5.1, "centre_eV": -2.49, "lower_mark_eV": -4.5, "upper_mark_eV": -1.0}}, "shares_within_0.3_eV_of_the_valence_band_top_percent": {"O 2p": 61, "Ni 3d": 32, "Dy 5d": 2, "Ba 5d": 1, "the rest": 4}, "shares_within_0.3_eV_of_the_conduction_band_bottom_percent": {"Ba 5d": 58, "Dy 5d": 30, "O 2p": 7, "Ni 3d": 1, "the rest": 4}, "shares_of_the_highest_filled_state_percent": {"O 2p": 65, "Ni 3d": 28, "Dy 5d": 2, "Ba 5d": 1, "the rest": 4}, "shares_of_the_lowest_empty_state_percent": {"Ba 5d": 62, "Dy 5d": 28, "O 2p": 5, "the rest": 4}}, "structure": {"cell": {"a": 3.765, "b": 5.754, "c": 11.338}, "sites": [["Ba", "2a", 0, 0, 0], ["Dy", "4j", 0.5, 0, 0.2971], ["Ni", "2c", 0.5, 0.5, 0], ["O", "2d", 0.5, 0, 0.5], ["O", "8l", 0, 0.2399, 0.3505]], "relaxed_in": "r²SCAN+U (U = 2.4 eV on Ni)", "starting_structure": "a measured one from the Crystallography Open Database"}, "ground_state": {"method": "r²SCAN+U", "program": "our DFT code", "energy_above_hull_meV_per_atom": 5, "magnetic_order_without_4f_moments": "antiferromagnetic"}, "notes_on_the_results": {"notes": ["The highest energy at which Ba 5p holds most of the states is −11.42 eV, and the next band begins 5.00 eV above that."]}, "run_times": {"this_property": ["Our DFT code, r²SCAN+U single point with density of states, 2 runs (18 atoms, 100 k-points, 968-point k-mesh for the density of states, spin-polarised): 98 s to 1.8 min each on 16 vCPUs (AMD EPYC).", "Of these, the runs added for the analysis of the shells (methods run: r²SCAN+U) used 29 vCPU-minutes.", "Of these, the runs added for the analysis of the band edges (methods run: r²SCAN+U) used 26 vCPU-minutes.", "A calculation may also rest on runs that weren't added for it."]}}